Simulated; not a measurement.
{"material": "amorphous SiO₂/largely crystalline HfO₂ with an oxide layer of 50% Ba and 50% Nb", "family": "dipole layers between amorphous silica and largely crystalline hafnia", "design": {"dopant": "Ba", "codopant": "Nb", "share": 50}, "added_cations_1e14_per_cm2": {"Ba": 3.63, "Nb": 3.63}, "method": "Learned potentials made this structure. NEP89 quenched the two films, and PET-MAD relaxed them, and then, with every mass set to 25 u, melted the middle of the stack at 5000 K, held it at 3200 K for 4.5 ps, cooled it to 1400 K in 9 ps and then to 100 K, and relaxed it. r²SCAN at 500 eV (PAW, Γ point, dipole correction) then relaxed it for up to 12 steps, towards 0.12 eV/Å. Atoms tagged 0 stayed where the potentials put them, and those tagged 2 moved as one body. The undoped stacks' and crystalline oxides' values were calculated beforehand in the DFT code, with the same PAW files. A threshold shift is the vacuum step of a blank, which is the same stack with a layer of HfO₂, less this stack's.", "check_against_measurements": "This method missed its check: for six elements, differences between mean shifts were 0.32 V off, where 0.25 was allowed and predicting no change gives 0.44. That supports a large change's direction, and not its size. The other quantities are unchecked. No measured shift was compared for Ba. No measured shift was compared for Nb.", "limits": "There is no silicon channel, gate metal or fixed charge, and the layer was put at the interface by hand. The potentials have no explicit long-range electrostatics. PET-MAD's energies favour large dipoles more than r²SCAN's do, so it probably exaggerates differences between layers. The slab's free faces can set its gap. The melt's height is fixed by an assumed volume for each oxide, which the added thickness mostly repeats.", "note": "This is one small glass. Its step scatters from glass to glass by 0.6 to 1.2 V, depending on the layer, so only the mean of many is a prediction. A state's shares are as the DFT code divides it among the atoms, and another division would give other shares.", "zero_of_the_shifts": "The blank only adds HfO₂ to HfO₂, which should shift nothing, yet its vacuum step lies 0.26 ± 0.05 V from that of the stack with no layer, for an unknown cause. So the zero of these shifts is unsure by about that much, and those from the blank were mostly more negative than the measured ones.", "threshold_shift_of_all_cells_V": {"mean": -0.804, "standard_error": 0.074, "cells": 128, "mean_from_the_stack_with_no_layer": -0.539}, "r2SCAN": {"vacuum_step_hafnia_less_silica_eV": 0.477, "slab_gap_eV": 3.026, "highest_filled_state_shares": {"O": 0.94, "Si": 0.0, "Hf": 0.06, "Ba": 0.0, "Nb": 0.0}, "lowest_empty_state_shares": {"O": 0.32, "Si": 0.02, "Hf": 0.04, "Ba": 0.01, "Nb": 0.61}, "threshold_shift_V": -0.931, "largest_force_left_eV_per_angstrom": 1.017, "dopants": {"Ba": {"effective_coordination_number": 5.44, "oxygen_bond_angstrom": 2.735, "share_of_its_oxygens_on_Si": 0.67, "share_of_its_oxygens_on_Hf": 0.43}, "Nb": {"effective_coordination_number": 4.55, "oxygen_bond_angstrom": 1.915, "share_of_its_oxygens_on_Si": 0.2, "share_of_its_oxygens_on_Hf": 0.75}}, "Si_O_Si_bridges": 41, "oxygens_on_one_Si": 14, "O_O_bonds": 0}, "structure_from_the_learned_potentials": {"cell_angstrom": [10.5, 10.5, 30.0], "elements": "O O Si Si Si O O O Si O O Si O O Si O Si O Si Si O O O O O Si O Si O O O O Si O Si Si O O Si O O O O Si O O O O O O Si O O Si O O O O O O Si O Si O Si Si O O O Si Si O O O O O O O Hf O O Hf O Hf O Hf Hf O Hf O Hf Hf O O Hf O O O Hf O O O O O O Hf O O Hf O O Hf O O Hf O Hf O Hf O Hf Hf Hf O Hf O Hf O O O Hf O O O O O O O O O Hf O O Hf O O Ba O Ba O O O O Nb O O O Nb O O O Ba Ba Nb O Nb", "tags": "1110001110011001101110100001111000000010001001111010111100111110101110002211112111212211122112112221222112211121111121111221221112121211221111121111111111111111111111", "positions_angstrom": [[4.784, 7.675, 12.395], [9.547, 0.667, 10.714], [0.983, 6.502, 11.182], [5.177, 0.056, 6.962], [10.236, 8.836, 7.348], [8.065, 0.122, 8.661], [5.216, 2.803, 13.08], [4.248, 9.441, 10.651], [5.309, 4.14, 14.125], [1.141, 4.42, 7.741], [4.697, 5.555, 5.781], [1.403, 1.224, 16.121], [6.489, 4.315, 15.214], [2.021, 5.082, 5.377], [1.091, 3.98, 6.175], [2.278, 7.526, 11.356], [5.762, 1.778, 17.098], [6.965, 6.523, 6.925], [9.036, 9.989, 9.741], [4.886, 4.704, 9.618], [1.08, 6.196, 9.573], [5.476, 10.496, 8.525], [8.159, 6.789, 9.347], [4.266, 1.364, 6.563], [8.49, 2.088, 6.932], [3.159, 6.142, 5.907], [2.283, 10.496, 5.591], [4.96, 0.289, 10.067], [2.039, 10.347, 15.495], [1.236, 2.299, 10.392], [5.274, 6.064, 10.423], [9.384, 10.019, 6.552], [2.674, 8.983, 6.105], [4.204, 9.258, 6.682], [2.622, 1.268, 6.575], [8.585, 3.684, 6.588], [8.774, 4.814, 7.769], [2.877, 6.382, 7.494], [2.25, 1.186, 9.704], [6.706, 0.15, 6.356], [2.934, 7.616, 5.223], [1.292, 8.655, 6.936], [1.595, 10.481, 10.617], [8.154, 0.487, 7.083], [1.854, 2.555, 5.996], [8.218, 9.014, 10.75], [3.253, 4.667, 9.433], [7.099, 0.921, 16.578], [5.493, 3.501, 10.524], [9.471, 7.399, 7.155], [6.16, 2.574, 11.714], [7.084, 4.106, 5.998], [7.368, 6.825, 11.867], [0.513, 1.056, 11.284], [6.018, 0.986, 11.118], [9.951, 10.346, 19.002], [10.009, 3.853, 5.742], [5.543, 4.683, 8.145], [2.847, 9.353, 13.0], [9.974, 7.19, 11.325], [8.462, 7.396, 10.807], [5.652, 5.289, 12.983], [3.509, 8.503, 11.78], [2.164, 1.002, 8.135], [5.757, 6.471, 11.92], [2.068, 5.464, 8.558], [0.438, 1.318, 12.825], [3.786, 1.436, 10.066], [7.652, 2.804, 12.199], [8.352, 6.4, 7.787], [6.032, 5.204, 6.671], [10.206, 9.215, 8.928], [9.383, 3.303, 23.132], [1.877, 10.163, 22.514], [9.863, 1.71, 21.156], [9.602, 3.378, 15.991], [2.373, 10.106, 19.489], [0.97, 5.29, 12.199], [3.319, 8.564, 22.962], [8.784, 2.086, 18.413], [7.793, 4.151, 21.216], [7.396, 3.005, 19.591], [9.961, 8.647, 24.777], [5.952, 3.682, 22.157], [1.908, 1.568, 24.438], [3.088, 1.527, 22.776], [3.116, 3.555, 16.543], [4.925, 5.611, 21.837], [8.858, 7.934, 15.767], [4.137, 3.345, 22.928], [8.694, 1.384, 22.928], [6.45, 5.244, 17.151], [8.166, 7.225, 19.472], [6.818, 4.72, 23.673], [6.065, 0.036, 21.806], [10.289, 8.699, 14.156], [9.774, 6.997, 22.891], [7.22, 7.71, 24.703], [5.945, 6.584, 23.752], [0.287, 3.702, 18.846], [9.888, 10.138, 22.637], [1.512, 3.519, 22.639], [1.988, 8.615, 24.592], [6.709, 1.997, 22.864], [10.288, 0.802, 16.201], [0.634, 6.89, 24.352], [1.731, 6.779, 22.653], [1.883, 1.732, 20.804], [6.576, 7.455, 20.564], [2.486, 4.904, 20.85], [1.9, 4.994, 24.661], [3.41, 1.449, 19.275], [8.228, 4.737, 18.112], [7.64, 8.972, 14.659], [1.714, 6.922, 17.14], [5.786, 6.145, 19.08], [8.727, 5.207, 22.893], [3.295, 3.358, 18.675], [0.525, 3.374, 20.76], [4.398, 5.081, 17.289], [1.202, 6.562, 20.613], [3.031, 5.14, 22.953], [0.519, 3.352, 24.333], [7.514, 9.13, 21.177], [8.39, 8.506, 23.298], [9.903, 1.387, 24.62], [0.552, 0.021, 20.81], [10.305, 5.189, 21.259], [4.37, 1.132, 21.017], [7.387, 10.3, 23.296], [4.165, 4.993, 19.507], [9.924, 5.178, 24.673], [6.331, 3.116, 17.809], [5.404, 8.355, 22.515], [7.439, 6.761, 22.291], [5.25, 8.879, 19.633], [3.949, 6.73, 24.014], [4.315, 10.488, 23.2], [3.818, 4.35, 14.696], [0.325, 8.455, 20.513], [9.647, 8.247, 18.83], [1.558, 4.954, 16.765], [5.442, 3.55, 20.188], [0.695, 10.237, 24.226], [4.974, 0.797, 18.149], [7.097, 1.286, 20.46], [8.427, 0.354, 13.313], [1.778, 2.512, 15.229], [8.979, 4.575, 13.729], [2.986, 7.981, 21.039], [0.193, 8.294, 16.934], [4.655, 2.208, 16.025], [2.732, 6.664, 19.03], [9.954, 4.553, 17.267], [7.125, 6.918, 16.36], [2.184, 7.379, 15.136], [9.662, 6.028, 15.919], [8.914, 0.584, 17.466], [2.121, 1.574, 17.508], [3.27, 8.362, 17.398], [8.319, 9.164, 17.395], [5.646, 9.046, 16.296], [2.379, 3.282, 12.818], [1.591, 8.916, 14.4], [0.267, 6.505, 18.693], [3.478, 8.587, 19.267]]}, "structure_after_r2SCAN": {"cell_angstrom": [10.5, 10.5, 30.0], "elements": "O O Si Si Si O O O Si O O Si O O Si O Si O Si Si O O O O O Si O Si O O O O Si O Si Si O O Si O O O O Si O O O O O O Si O O Si O O O O O O Si O Si O Si Si O O O Si Si O O O O O O O Hf O O Hf O Hf O Hf Hf O Hf O Hf Hf O O Hf O O O Hf O O O O O O Hf O O Hf O O Hf O O Hf O Hf O Hf O Hf Hf Hf O Hf O Hf O O O Hf O O O O O O O O O Hf O O Hf O O Ba O Ba O O O O Nb O O O Nb O O O Ba Ba Nb O Nb", "tags": "1110001110011001101110100001111000000010001001111010111100111110101110002211112111212211122112112221222112211121111121111221221112121211221111121111111111111111111111", "positions_angstrom": [[4.85, 7.728, 12.338], [9.551, 0.784, 10.647], [1.049, 6.597, 11.133], [5.177, 0.056, 6.962], [10.236, 8.836, 7.348], [8.065, 0.122, 8.661], [5.484, 2.76, 12.982], [4.22, 9.557, 10.686], [5.561, 4.127, 13.958], [1.141, 4.42, 7.741], [4.697, 5.555, 5.781], [1.801, 1.209, 15.825], [6.797, 4.359, 14.952], [2.021, 5.082, 5.377], [1.091, 3.98, 6.175], [2.308, 7.651, 11.26], [6.13, 1.701, 16.768], [6.965, 6.523, 6.925], [9.069, 10.043, 9.746], [4.881, 4.756, 9.598], [1.096, 6.251, 9.534], [5.476, 10.496, 8.525], [8.176, 6.822, 9.333], [4.266, 1.364, 6.563], [8.49, 2.088, 6.932], [3.159, 6.142, 5.907], [2.283, 10.496, 5.591], [4.955, 0.353, 10.042], [2.502, 10.346, 15.327], [1.204, 2.546, 10.104], [5.281, 6.15, 10.324], [9.384, 10.019, 6.552], [2.674, 8.983, 6.105], [4.204, 9.258, 6.682], [2.622, 1.268, 6.575], [8.585, 3.684, 6.588], [8.774, 4.814, 7.769], [2.877, 6.382, 7.494], [2.249, 1.335, 9.683], [6.706, 0.15, 6.356], [2.934, 7.616, 5.223], [1.292, 8.655, 6.936], [1.575, 10.823, 10.787], [8.154, 0.487, 7.083], [1.854, 2.555, 5.996], [8.284, 9.061, 10.752], [3.249, 4.689, 9.441], [7.5, 0.875, 16.246], [5.481, 3.552, 10.482], [9.471, 7.399, 7.155], [6.305, 2.617, 11.552], [7.084, 4.106, 5.998], [7.4, 6.866, 11.806], [0.418, 1.486, 11.15], [6.083, 1.041, 10.998], [10.41, 10.36, 18.607], [10.009, 3.853, 5.742], [5.543, 4.683, 8.145], [2.96, 9.323, 13.112], [10.009, 7.186, 11.296], [8.509, 7.453, 10.784], [5.684, 5.273, 12.783], [3.521, 8.578, 11.811], [2.164, 1.002, 8.135], [5.803, 6.52, 11.817], [2.068, 5.464, 8.558], [0.233, 2.112, 12.583], [3.805, 1.536, 10.003], [7.823, 2.909, 11.872], [8.352, 6.4, 7.787], [6.032, 5.204, 6.671], [10.206, 9.215, 8.928], [9.872, 3.319, 22.78], [2.367, 10.18, 22.161], [10.252, 1.688, 20.771], [10.013, 3.459, 15.667], [2.864, 10.056, 19.1], [1.118, 5.393, 12.149], [3.809, 8.58, 22.61], [9.246, 2.166, 17.982], [8.301, 4.106, 20.845], [7.818, 2.979, 19.213], [10.451, 8.663, 24.424], [6.443, 3.725, 21.808], [2.397, 1.585, 24.086], [3.578, 1.543, 22.423], [3.449, 3.493, 16.315], [5.374, 5.613, 21.486], [8.837, 7.953, 15.294], [4.626, 3.362, 22.576], [9.184, 1.4, 22.575], [6.742, 5.349, 16.848], [8.675, 7.36, 18.979], [7.308, 4.736, 23.32], [6.546, 0.021, 21.403], [10.474, 8.615, 13.965], [10.263, 7.013, 22.539], [7.71, 7.726, 24.351], [6.434, 6.6, 23.399], [0.603, 3.802, 18.568], [10.378, 10.154, 22.285], [2.002, 3.535, 22.286], [2.478, 8.631, 24.24], [7.2, 1.967, 22.32], [10.673, 0.802, 15.825], [1.124, 6.906, 24.0], [2.221, 6.795, 22.301], [2.27, 1.72, 20.436], [7.136, 7.529, 20.193], [2.939, 4.933, 20.519], [2.39, 5.01, 24.309], [3.829, 1.437, 18.971], [8.507, 4.774, 17.77], [7.711, 9.056, 14.168], [2.418, 6.774, 16.859], [6.155, 6.288, 18.767], [9.217, 5.223, 22.541], [3.728, 3.352, 18.421], [0.908, 3.382, 20.446], [4.695, 5.127, 17.03], [1.674, 6.6, 20.288], [3.521, 5.156, 22.6], [1.009, 3.368, 23.98], [8.107, 9.134, 20.878], [8.88, 8.523, 22.946], [10.393, 1.403, 24.268], [0.992, 0.009, 20.47], [10.785, 5.23, 20.939], [4.81, 1.198, 20.679], [7.877, 10.316, 22.944], [4.604, 5.021, 19.256], [10.414, 5.194, 24.321], [6.674, 3.058, 17.475], [5.894, 8.371, 22.162], [7.914, 6.755, 21.912], [5.789, 9.044, 19.558], [4.439, 6.746, 23.661], [4.805, 10.504, 22.848], [4.081, 4.36, 14.526], [0.774, 8.464, 20.117], [10.239, 8.236, 18.329], [1.901, 4.89, 16.432], [5.937, 3.613, 19.844], [1.185, 10.253, 23.874], [5.294, 0.717, 17.775], [7.483, 1.184, 19.866], [8.552, 0.75, 13.451], [2.177, 2.461, 14.901], [9.367, 4.563, 13.401], [3.476, 8.038, 20.692], [1.031, 8.26, 16.43], [5.023, 2.157, 15.694], [3.249, 6.711, 18.771], [10.273, 4.647, 16.96], [7.131, 7.046, 15.911], [2.767, 7.244, 14.852], [9.805, 6.118, 15.686], [9.328, 0.61, 17.146], [2.426, 1.662, 17.231], [3.974, 8.279, 17.091], [8.973, 9.132, 16.89], [5.337, 9.052, 15.141], [2.684, 3.429, 12.58], [1.694, 8.732, 14.606], [0.806, 6.511, 18.282], [4.092, 8.618, 18.948]]}, "run_times": ["melt and quench of 2 cells with the learned potential PET-MAD, 64 runs (166 atoms): 2,887 to 5,037 s each on 4 vCPUs (AMD EPYC, Intel Xeon).", "r²SCAN relaxation, 128 runs (166 atoms): 111 to 1,310 s each on 16 vCPUs (AMD EPYC, Intel Xeon).", "HSE06 single point, 4 runs (166 atoms): 377 to 458 s each on 16 vCPUs (AMD EPYC)."]}